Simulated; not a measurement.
{"formula": "CaYAg2", "space_group": "P4/mmm", "property": "Bader charges", "method": {"name": "r²SCAN, with Bader's analysis of the density", "program": "our DFT code", "known_error": "In our tests on over 100 crystals, our DFT code's and VASP's mean charges of an element differed by 0.01 e in the median, and by about 0.3 e at most, in perchlorates, where our DFT code's match a calculation with all the electrons."}, "notes": ["A Bader charge is not an oxidation state: in a salt it's usually smaller, and in an alloy it also counts how the atoms share the space.", "Our own script averages the atoms' charges, and gives any maximum of the density on a bond between two like atoms of a non-metal or metalloid to those atoms.", "Electrons between the atoms, as in an electride, count as an atom's unless the density has a maximum there."], "caution": "The crystal's structure or ground state is in some doubt; see the notes after the results.", "values": {"mean_charges_e": {"Ca": 1.33, "Y": 1.57, "Ag": -1.45}, "mean_basin_volumes_Å3": {"Ca": 14.5, "Y": 17.8, "Ag": 32.1}}, "structure": {"cell": {"a": 5.194, "c": 3.579}, "sites": [["Ca", "1a", 0, 0, 0], ["Y", "1c", 0.5, 0.5, 0], ["Ag", "2e", 0, 0.5, 0.5]], "relaxed_in": "r²SCAN", "starting_structure": "a calculated one from the Alexandria database"}, "ground_state": {"method": "r²SCAN", "program": "our DFT code", "energy_above_hull_meV_per_atom": 22, "magnetic_order": "none"}, "notes_on_the_results": {"notes": ["The remaining notes are on the crystal's structure and ground state.", "Another structure of this formula, one from Alexandria in space group P4/mmm too but with its atoms arranged differently, lies 9 meV per atom below the crystal."]}, "run_times": {"this_property": ["Our DFT code, r²SCAN single point with Bader charges (4 atoms, 2,106 k-points): 37 s on 4 vCPUs (Intel Xeon)."]}}